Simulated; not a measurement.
{"formula": "LaScRuO6", "space_group": "P312", "property": "Bader charges", "method": {"name": "r²SCAN, with Bader's analysis of the density", "program": "our DFT code", "known_error": "In our tests on over 100 crystals, our DFT code's and VASP's mean charges of an element differed by 0.01 e in the median, and by about 0.3 e at most, in perchlorates, where our DFT code's match a calculation with all the electrons."}, "notes": ["A Bader charge is not an oxidation state: in a salt it's usually smaller, and in an alloy it also counts how the atoms share the space.", "Our own script averages the atoms' charges, and gives any maximum of the density on a bond between two like atoms of a non-metal or metalloid to those atoms.", "Electrons between the atoms, as in an electride, count as an atom's unless the density has a maximum there.", "The remaining notes are on the crystal's structure and ground state.", "Without a U, r²SCAN can turn an insulating oxide or halide with moments into a metal.", "r²SCAN can give a metal moments that are too large, or that the real one lacks, and can choose the wrong order."], "caution": "The crystal's structure or ground state is in some doubt; see the notes after the results.", "values": {"mean_charges_e": {"La": 2.28, "Sc": 2.09, "Ru": 2.27, "O": -1.11}, "mean_basin_volumes_Å3": {"La": 19.3, "Sc": 8.3, "Ru": 9.3, "O": 14.5}}, "structure": {"cell": {"a": 5.275, "c": 5.131}, "sites": [["La", "1a", 0, 0, 0], ["Sc", "1d", "1/3", "2/3", 0.5], ["Ru", "1f", "2/3", "1/3", 0.5], ["O", "6l", 0.3784, 0.0246, 0.7118]], "relaxed_in": "r²SCAN", "starting_structure": "a calculated one from the Alexandria database"}, "ground_state": {"method": "r²SCAN", "program": "our DFT code", "energy_above_hull_meV_per_atom": 78, "magnetic_order": "ferromagnetic"}, "notes_on_the_results": {"notes": ["The remaining notes are on the crystal's structure and ground state.", "The Ru ions lie on a symmetry axis and, by a rough count from the net moment, may have their d level partly filled. Uniform strains that split it led to no clearly lower state, but no run started from a Jahn–Teller distortion that alternates from ion to ion. So r²SCAN could have missed a gap that needs such a distortion, or an order of the orbitals or charges.", "The ground state leaves out spin–orbit coupling, which is strong on Ru, and can change or remove the moments, and with them the order and any gap."]}, "run_times": {"this_property": ["Our DFT code, r²SCAN single point with Bader charges (9 atoms, 1,440 k-points, spin-polarised): 53 s on 16 vCPUs (AMD EPYC)."]}}